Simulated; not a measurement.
{"property": "formation energy and charge levels of a defect in a 2D semiconductor or insulator", "host": "monolayer InSe (GaSe type)", "formula": "InSe", "defect": "an adatom of Sb", "symbol": "Sb_ad", "series": ["Adatoms on monolayer InSe, with what is put in changing", "Monolayers with Sb as an adatom, with the host changing"], "method": "Plane-wave PAW DFT in our DFT code, on a free-standing monolayer that repeats only in its plane, with no symmetry and no vibrations. r²SCAN+rVV10 made 122 rough relaxations in a cell of 36 sites at one k-point, from different sites, remade bonds, random moves and net spins, and from the lowest neutral shapes among 120 relaxations in the learned potential PET-MAD and in another. r²SCAN+rVV10 relaxed the lowest few at each charge in the main cell of 144 sites at Γ, and HSE06, which has no dispersion here, relaxed the lowest few of those, and each charge's shape at the next. r²SCAN+rVV10 also tried HSE06's lowest. rev-vdW-DF2 relaxed only r²SCAN+rVV10's lowest, or failing that HSE06's. Each of these three functionals has its own lattice, which is held. Forces were brought under 0.025 eV/Å. The charges from −2 to +2 were tried. The screened hybrid is a single point on HSE06's structure. It is r²SCAN with a share of exact exchange that follows the sheet's calculated screening, from 14% at short range to 100% at long range. Spin–orbit coupling is only in the values that name it, which are single points with any moment along the normal. Each listed charge's lowest state in the main cell was tested by our DFT code's search for lower electronic states. A charged cell is corrected to a lone defect by our own form of the dielectric-slab correction (after Komsa and others, Phys. Rev. X 4, 031044), with r²SCAN+rVV10's static polarisabilities and the far atoms' potentials.", "lab_check_and_known_error": "This kind missed its lab check for levels, sites and ionisation energies, and passed it for the type of doping. The levels were measured by tunnelling in Mo and W dichalcogenides on substrates, while these sheets are free, and are themselves uncertain by 0.1 to 0.35 eV. With spin–orbit shifts added, HSE06's one-electron levels missed 21 measured depths by 0.30 eV on average (14% of the gap, against a mark of 10%), mostly by being shallower, and ordered 87% of clearly different pairs rightly. Its charge transition levels missed 12 by 0.29 eV (15%), the screened hybrid's by 0.27 (14%), and both ordered only 55% rightly. HSE06 had the measured type of doping in 24 of 26 cases, and the site, shape or spin in 10 of 14, some of them measured on thicker crystals, and two hosts' ionisation energies missed by 3% on average. Before doubtful measurements were set aside those were 25 of 29, 10 of 15 and, for three hosts, 6%. No formation energy was checked against a measurement. In r²SCAN+rVV10, and mostly in Mo and W dichalcogenides, a cell about twice as large moved formation energies and levels by 0.02 eV on average (under 1% of the mean energy or gap), though a shallow carrier's can move by 0.2. In that functional VASP repeated 49 formation energies to 0.02 eV on average (0.7% of their mean size), and 99 levels to under 0.01 eV (0.3% of the gap). In 59 cases from across this kind, a search with three times the starts found an HSE06 state that was over 0.1 eV lower (4% of a typical gap) at 10 of 195 charges, by up to 0.85 eV, though at none in a Mo or W dichalcogenide.", "definitions": "A defect counts as named while its guests stay near their sites and no other atom leaves its own by most of a bond. Other defects of the same atoms, such as swaps, weren't searched in full. Charge transition levels are thermodynamic, between the lowest shapes and spins found at each charge, and include the weakly screened energy of charging a sheet in vacuum. Of the band gaps, only the screened hybrid's and G₀W₀'s have that energy too, so a level just beyond another method's edge (a negative depth) can be inside a free sheet's gap. The screened hybrid's depths can be a few tenths of an eV too large, as its gap is mostly wider than G₀W₀'s and lacks spin–orbit coupling. A substrate or a dielectric would narrow the gap, and make donors and acceptors shallower. A carrier spreads over the cell if its mean weight on the outer half of the atoms is over 60% of that on all. A charge that is only such a carrier isn't counted, and a method that doesn't hold a charge has no value for its levels. A defect that is positive at mid-gap acts as a donor, and one that is negative as an acceptor, while a neutral one may still be a deep trap. There two charges are given where a level lies within 0.1 eV, and a neutral defect's spread carrier counts as given up. The screening length is 2π times the in-plane polarisability. One-electron levels are Kohn–Sham eigenvalues above that method's valence band, aligned by the far atoms with no charge correction. They're among the ten bands on either side of the last filled one, less those that spread over the cell. Without spin or spin–orbit coupling each holds two electrons. HSE06's solid reservoirs have r²SCAN+rVV10's cells, which are scaled to its own minimum unless they hold layers, chains or molecules. In a limit that is rich in one of the host's elements, the monolayer sets the other's, and no further compound is considered. A method in which the monolayer is unstable against its elements has no such limits. Heights count from the bent sheet, and nearest atoms are in Å from the defect's middle, with z along the normal. Moments are Hirshfeld's. A small v is a vacancy.", "notes": ["Sb_ad(0) has its shortest bond at 3.67 Å in r²SCAN+rVV10, which has dispersion, against HSE06's 3.99.", "In r²SCAN+rVV10 the level to the charge -2 lies well inside the conduction band, and isn't listed.", "In the screened hybrid the charge +2 isn't listed as stable, since it's the lowest only at Fermi levels where the perfect sheet itself traps carriers, or within 0.05 eV of those."], "host_values": {"lattice_constants_Å": {"HSE06": [4.039], "r²SCAN+rVV10": [4.007], "rev-vdW-DF2": [4.049]}, "bonds_in_HSE06_Å": {"In–Se": [2.65], "In–In": [2.8]}, "band_gap_eV": {"HSE06": 2.27, "screened hybrid": 3.18, "r²SCAN+rVV10": 2.07, "rev-vdW-DF2": 1.46, "r²SCAN+rVV10 with spin–orbit coupling": 2.05, "G₀W₀ from r²SCAN, on HSE06's structure": 3.02}, "valence_band_from_the_vacuum_eV": {"HSE06": -6.43, "screened hybrid": -6.95, "r²SCAN+rVV10": -6.27, "rev-vdW-DF2": -6.16, "r²SCAN+rVV10 with spin–orbit coupling": -6.24}, "static_screening_length_in_r²SCAN+rVV10_Å": 40.1, "carriers_trapped_by_the_perfect_sheet": {"about": "In the same cells and methods, the sheet with no defect was searched for a pair of holes or of electrons that traps itself, from joined atoms and broken bonds, and in HSE06 for a single carrier, from a few distortions. A positive depth means that they are lower trapped than in the band, and a negative one that the state is metastable. No barrier to trapping was calculated, and none of this was checked against a measurement.", "states": [{"carriers": "a hole", "structure_in_HSE06": "No bond is made or broken. The largest moment is 0.09 μB, on Se.", "transition": "(+1/0)", "above_the_valence_band_eV": {"HSE06": -0.24, "screened hybrid": 0.2}}, {"carriers": "two holes", "structure_in_HSE06": "One In lies 1.09 Å outwards from a site of In, with 3 Se at 2.52 Å. One In lies 1.09 Å outwards from a site of In, with 3 Se at 2.52 Å. Those two sites are 2.80 Å apart, one above the other.", "transition": "(+2/0)", "above_the_valence_band_eV": {"HSE06": -0.41, "screened hybrid": -0.05, "r²SCAN+rVV10": -0.74}}]}, "formation_energy_eV_per_formula_unit": {"HSE06": -1.29, "r²SCAN+rVV10": -1.2, "rev-vdW-DF2": -0.89}}, "formation_energy_when_neutral_eV": {"from solid Sb (R-3m)": {"HSE06": 2.45, "r²SCAN+rVV10": 2.55, "rev-vdW-DF2": 2.59}}, "energy_released_as_the_free_neutral_atom_joins_the_sheet_eV": {"HSE06": 0.05, "r²SCAN+rVV10": 0.24, "rev-vdW-DF2": 0.33}, "charge_with_the_Fermi_level_at_mid_gap": {"HSE06": "+1", "screened hybrid": "+1", "r²SCAN+rVV10": "+1 or 0", "rev-vdW-DF2": "+1"}, "charges_stable_within_the_gap": {"HSE06": [1, 0, -1], "screened hybrid": [1, 0, -1]}, "charge_transition_levels": [{"transition": "(+2/+1)", "from_the_vacuum_eV": {"HSE06": -6.63, "screened hybrid": -6.79, "r²SCAN+rVV10": -6.66, "rev-vdW-DF2": -6.47, "r²SCAN+rVV10 with spin–orbit coupling": -6.65}, "above_the_valence_band_eV": {"HSE06": -0.19, "screened hybrid": 0.16, "r²SCAN+rVV10": -0.39, "rev-vdW-DF2": -0.31, "r²SCAN+rVV10 with spin–orbit coupling": -0.41}, "below_the_conduction_band_eV": {"HSE06": 2.46, "screened hybrid": 3.02, "r²SCAN+rVV10": 2.46, "rev-vdW-DF2": 1.77, "r²SCAN+rVV10 with spin–orbit coupling": 2.45}, "notes_on_the_results": {"caution": ["In HSE06 and the screened hybrid the perfect sheet's own level for trapped holes is deeper than this one or within 0.2 eV of it, so in this step the defect holds them little better, if at all."]}}, {"transition": "(+1/0)", "from_the_vacuum_eV": {"HSE06": -5.17, "screened hybrid": -5.25, "r²SCAN+rVV10": -5.16, "rev-vdW-DF2": -5.17, "r²SCAN+rVV10 with spin–orbit coupling": -5.2}, "above_the_valence_band_eV": {"HSE06": 1.26, "screened hybrid": 1.7, "r²SCAN+rVV10": 1.11, "rev-vdW-DF2": 0.99, "r²SCAN+rVV10 with spin–orbit coupling": 1.04}, "below_the_conduction_band_eV": {"HSE06": 1.01, "screened hybrid": 1.48, "r²SCAN+rVV10": 0.96, "rev-vdW-DF2": 0.47, "r²SCAN+rVV10 with spin–orbit coupling": 1.0}}, {"transition": "(0/-1)", "caution": "Some of these results are doubtful; see the notes after them.", "from_the_vacuum_eV": {"HSE06": -4.98, "screened hybrid": -4.98, "r²SCAN+rVV10": -4.93, "rev-vdW-DF2": -5.34, "r²SCAN+rVV10 with spin–orbit coupling": -4.9}, "above_the_valence_band_eV": {"HSE06": 1.45, "screened hybrid": 1.97, "r²SCAN+rVV10": 1.34, "rev-vdW-DF2": 0.81, "r²SCAN+rVV10 with spin–orbit coupling": 1.34}, "below_the_conduction_band_eV": {"HSE06": 0.82, "screened hybrid": 1.21, "r²SCAN+rVV10": 0.74, "rev-vdW-DF2": 0.65, "r²SCAN+rVV10 with spin–orbit coupling": 0.71}, "notes_on_the_results": {"caution": ["At the charge -1 the same atoms were 0.8 eV lower as another defect, in r²SCAN+rVV10's rough search, though against the neutral state the counted one then gained most of that in the main cell."]}}], "agreement_of_the_methods": "HSE06, r²SCAN+rVV10 and rev-vdW-DF2 agree on the sign of the formation energy from the elements, and span 0.14 eV, or 5% of the largest. HSE06, screened hybrid, r²SCAN+rVV10 and rev-vdW-DF2 agree on its charge at mid-gap, though a level lies close to there. From the vacuum, the 4 functionals' (+2/+1) levels span 0.32 eV, or 14% of HSE06's gap. From the vacuum, the 4 functionals' (+1/0) levels span 0.09 eV, or 4% of HSE06's gap. From the vacuum, the 4 functionals' (0/-1) levels span 0.41 eV, or 18% of HSE06's gap.", "states": [{"charge": 2, "method": "HSE06", "net_spin_μB": 1, "structure": "One Sb lies 1.71 Å beyond the sheet's outer plane of atoms, bridging two atoms, with 2 Se at 2.62 Å. The sheet bends by 0.2 Å across the cell.", "largest_moments_μB": ["Sb 0.79"], "Bader_charges_e": ["Sb +0.85"], "one_electron_levels_in_the_gap_eV": {"HSE06": ["1.70: up, empty, 35% on In, 34% on Se, 31% on Sb", "1.83: up, empty, 36% on In, 35% on Sb, 28% on Se", "1.18: down, empty, 65% on Sb, 20% on Se, 14% on In", "1.85: down, empty, 37% on In, 34% on Se, 29% on Sb", "1.99: down, empty, 41% on In, 31% on Sb, 28% on Se"], "r²SCAN+rVV10 with spin–orbit coupling": ["0.80: empty", "1.33: empty", "1.38: empty", "1.55: empty", "1.64: empty"]}, "charge_correction_eV": 2.86, "nearest_atoms": ["Sb 0.00 0.00 4.22", "Se 0.91 -1.63 2.38", "Se -0.95 1.61 2.38", "In -1.27 -0.73 0.98", "Se 3.04 1.76 2.61", "Se -3.06 -1.77 2.57"]}, {"charge": 1, "method": "HSE06", "net_spin_μB": 2, "structure": "One Sb lies 2.31 Å beyond the sheet's outer plane of atoms, in line with a site of Se along the normal, with 1 Se at 2.59 Å.", "largest_moments_μB": ["Sb 1.78", "Se 0.07"], "Bader_charges_e": ["Sb +0.49"], "one_electron_levels_in_the_gap_eV": {"HSE06": ["1.92 (×2): down, empty, 77% on Sb, 14% on Se, 10% on In"], "r²SCAN+rVV10 with spin–orbit coupling": ["1.37: empty", "1.75: empty", "1.96: empty"]}, "charge_correction_eV": 0.75, "nearest_atoms": ["Sb 0.00 0.00 4.90", "Se -0.01 0.00 2.31", "In 2.21 1.29 1.29", "In -0.01 -2.56 1.29", "In -2.23 1.29 1.29"], "next_states_found": [{"higher_by_eV": {"HSE06": 0.26}, "net_spin_μB": 0, "structure": "One Sb lies 1.79 Å beyond the sheet's outer plane of atoms, bridging two atoms, with 2 Se at 2.67 Å."}]}, {"charge": 0, "method": "HSE06", "net_spin_μB": 3, "structure": "One Sb lies 3.25 Å beyond the sheet's outer plane of atoms, in a hollow, with 3 Se at 4.00 Å. No covalent bond's length joins the Sb to the sheet.", "largest_moments_μB": ["Sb 2.80"], "Bader_charges_e": ["Sb +0.03"], "one_electron_levels_in_the_gap_eV": {"HSE06": ["0.37 (×2): up, filled, 88% on Sb, 8% on Se", "0.56: up, filled, 72% on Sb, 19% on Se, 9% on In"], "r²SCAN+rVV10 with spin–orbit coupling": ["0.35: filled", "0.73 (×2): filled"]}, "nearest_atoms": ["Sb 0.00 0.00 5.90", "Se 0.00 -2.33 2.66", "Se 2.02 1.17 2.66", "Se -2.03 1.17 2.66", "In 2.02 -1.16 1.41", "In -2.02 -1.16 1.41", "In 0.00 2.33 1.41"], "next_states_found": [{"higher_by_eV": {"HSE06": 0.0}, "net_spin_μB": 3, "structure": "One Sb lies 3.38 Å beyond the sheet's outer plane of atoms, in line with a site of In along the normal, with 3 Se at 4.09 (×2) and 4.12 Å and 1 In at 4.62 Å. No covalent bond's length joins the Sb to the sheet."}, {"higher_by_eV": {"HSE06": 0.08}, "net_spin_μB": 1, "structure": "One Se lies 1.36 Å outwards and 1.33 Å sideways from a site of Se, with 1 Sb at 2.48 Å and 1 In at 2.62 Å. From it, that site's other neighbours are 2 In at 4.17 Å. One Sb lies 0.96 Å outwards and 1.11 Å sideways from a site of Se, with 1 Se at 2.48 Å and 2 In at 2.92 Å. The sheet bends by 0.2 Å across the cell."}]}, {"charge": -1, "method": "HSE06", "net_spin_μB": 0, "structure": "One Se lies 1.48 Å beyond the sheet's outer plane of atoms, bridging two atoms, with 1 Sb at 2.53 Å and 1 In at 2.56 Å. One Sb lies 0.87 Å outwards and 0.99 Å sideways from a site of Se, with 1 Se at 2.53 Å and 2 In at 2.80 Å. From it, that site's other neighbours are 1 In at 3.85 Å. The sheet bends by 0.3 Å across the cell.", "Bader_charges_e": ["Se -0.70", "Sb +0.14"], "one_electron_levels_in_the_gap_eV": {"HSE06": ["0.06: filled, 65% on Se, 33% on In", "0.11 (×2): filled, 65% on Se, 34% on In", "0.56: filled, 35% on Se, 33% on Sb, 32% on In", "0.82: filled, 58% on Se, 25% on In, 16% on Sb"], "r²SCAN+rVV10 with spin–orbit coupling": ["0.07 (×2): filled", "0.11 (×4): filled", "0.54 (×2): filled", "0.93 (×2): filled"]}, "charge_correction_eV": 0.7, "nearest_atoms": ["Se -1.13 0.64 4.42", "Sb 0.99 -0.57 3.77", "In 2.17 1.04 1.80", "In 0.19 -2.39 1.80", "In -1.99 1.15 2.06", "Se -4.23 -0.11 2.81", "Se -2.01 3.72 2.81", "Se 4.43 -0.12 2.74", "Se 2.33 -3.76 2.74"], "next_states_found": [{"higher_by_eV": {"HSE06": 1.04}, "net_spin_μB": 2, "structure": "One Se lies 0.93 Å outwards and 1.21 Å sideways from a site of Se, with 1 Sb at 2.54 Å and 2 In at 2.68 and 2.81 Å. From it, that site's other neighbours are 1 In at 3.91 Å. One Sb lies 1.60 Å outwards and 1.27 Å sideways from a site of Se, with 1 Se at 2.54 Å and 1 In at 2.85 Å. Around a taken site of Se, In–In has closed from 4.04 to 3.55 Å. The sheet bends by 0.2 Å across the cell."}, {"higher_by_eV": {"HSE06": 1.11}, "net_spin_μB": 0, "structure": "One Se lies 0.88 Å outwards and 0.74 Å sideways from a site of Se, with 1 Sb at 2.58 Å and 2 In at 2.66 and 2.72 Å. From it, that site's other neighbours are 1 In at 3.75 Å. One Sb lies 1.98 Å beyond the sheet's outer plane of atoms, bridging two atoms, with 2 Se at 2.58 and 2.63 Å. Of the host's atoms, these have drawn together: In–In from 4.04 to 2.89 Å. Of the host's atoms, these have drawn apart: In–Se from 2.65 to 3.26 Å."}]}], "lowest_neutral_shapes_of_the_search": [{"method": "r²SCAN+rVV10, roughly, in the small cell", "above_the_lowest_eV": 0.0, "net_spin_μB": 3, "structure": "One Sb lies 2.93 Å beyond the sheet's outer plane of atoms, with 3 Se at 3.67 (×2) and 3.85 Å. No covalent bond's length joins the Sb to the sheet."}, {"method": "r²SCAN+rVV10, roughly, in the small cell", "above_the_lowest_eV": 0.01, "net_spin_μB": 3, "structure": "One Sb lies 3.10 Å beyond the sheet's outer plane of atoms, with 3 Se at 3.77 (×2) and 4.05 Å and 1 In at 4.37 Å. No covalent bond's length joins the Sb to the sheet."}, {"method": "r²SCAN+rVV10, roughly, in the small cell", "above_the_lowest_eV": 0.28, "net_spin_μB": 1, "structure": "One Sb lies 2.30 Å beyond the sheet's outer plane of atoms, leaning from its nearest atom, with 1 Se at 2.58 Å."}, {"method": "r²SCAN+rVV10, roughly, in the small cell", "above_the_lowest_eV": 0.3, "net_spin_μB": 1, "structure": "One Se lies 0.65 Å outwards and 1.14 Å sideways from a site of Se, with 1 Sb at 2.54 Å and 2 In at 2.69 Å. From it, that site's other neighbours are 1 In at 3.78 Å. One Sb lies 1.57 Å outwards and 1.24 Å sideways from a site of Se, with 1 Se at 2.54 Å and 1 In at 2.81 Å."}], "run_times": ["r²SCAN+rVV10 single point in our DFT code (36 atoms): 12 s on 4 vCPUs (AMD EPYC).", "r²SCAN+rVV10 rough relaxations of the search, up to eight in turn, in our DFT code, 25 runs (37 atoms): 58 to 9,841 s each on 4 vCPUs (AMD EPYC, Intel Xeon).", "relaxations with a learned potential, and not DFT (37 atoms): 11 s on one shared H100.", "relaxations with the learned potential PET-MAD, and not DFT (37 atoms): 54 s on 16 vCPUs (Intel Xeon).", "r²SCAN+rVV10 single point in our DFT code, 6 runs (144 to 145 atoms): 77 to 260 s each on 16 vCPUs (AMD EPYC, Intel Xeon).", "r²SCAN+rVV10 relaxation in our DFT code, 12 runs (145 atoms): 207 to 633 s each on 16 vCPUs (AMD EPYC, Intel Xeon).", "r²SCAN+rVV10 relaxation in our DFT code, in which at least one calculation stopped for want of memory, 2 runs (145 atoms): 710 to 2,877 s each on 16 vCPUs (AMD EPYC, Intel Xeon).", "r²SCAN+rVV10 relaxation in our DFT code (145 atoms): 37 s on one H200.", "HSE06 single point in our DFT code (144 atoms): 15 s on one H200.", "HSE06 relaxation in our DFT code, 16 runs (145 atoms): 18 to 51 s each on one H200.", "r²SCAN+rVV10 relaxation in our DFT code (145 atoms): 1,889 s on 60 vCPUs (Intel Xeon).", "HSE06 search for a lower electronic state in our DFT code, 4 runs (145 atoms): 42 to 54 s each on one H200.", "r²SCAN+rVV10 search for a lower electronic state in our DFT code, 5 runs (145 atoms): 209 to 1,207 s each on 16 vCPUs (AMD EPYC, Intel Xeon).", "screened hybrid single point in our DFT code (144 atoms): 53 s on one H200.", "screened hybrid single point with a search for a lower electronic state in our DFT code, 4 runs (145 atoms): 73 to 174 s each on one H200.", "rev-vdW-DF2 single point in our DFT code (144 atoms): 48 s on 16 vCPUs (AMD EPYC).", "rev-vdW-DF2 relaxation with a search for a lower electronic state in our DFT code, 4 runs (145 atoms): 246 to 530 s each on 16 vCPUs (AMD EPYC, Intel Xeon).", "r²SCAN+rVV10 spin–orbit single point in our DFT code (144 atoms): 18 s on one H200.", "r²SCAN+rVV10 spin–orbit single point with a search for a lower electronic state in our DFT code, 4 runs (145 atoms): 20 to 59 s each on one H200.", "HSE06 search for a lower electronic state in our DFT code (145 atoms): 102 s on one H100.", "HSE06 search for a lower electronic state in our DFT code, in which at least one calculation stopped for want of memory (145 atoms): 1,297 s on 16 vCPUs (Intel Xeon).", "HSE06 search for a lower electronic state in our DFT code (145 atoms): 883 s on 60 vCPUs (Intel Xeon)."]}